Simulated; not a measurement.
{"formula": "BaBiOsO6", "space_group": "P312", "property": "relaxed structure and formation energy", "method": {"name": "r²SCAN", "program": "dft", "known_error": "On oxides and halides in our tests, it missed measured formation enthalpies by 0.07 eV per atom and volumes by 1% on average. Its competing phases and elements may have used any of our builds. Put on one zero, their energies agreed within 0.13 meV per atom in nine of ten, but about one magnetic run in fifty ended in another state."}, "notes": ["A learned potential took the relaxation's first steps, and DFT finished it. No distortion of lower symmetry was looked for, except any that an order of spins or orbitals brings, so the crystal may be unstable against one.", "The values with spin–orbit coupling rest on a further run, with no atom moved and the spins started along c. All the others leave it out. In our tests on four compounds of Pb, formation energies lay 0.12 eV per atom below measured enthalpies on average without the coupling, and 0.03 below with it.", "The hull is built from a list of measured and predicted phases of these elements, in the same method. Most of those were relaxed by a learned potential and then loosely by DFT, which in a few left the potential's cell as it was.", "In our tests the cohesive energies of 22 transition metals missed by 0.4 eV per atom on average, and a compound carries its elements' errors in proportion.", "Without spin–orbit coupling, which lowers free atoms of Tl, Pb, Bi and Po, the cohesive energy is too high.", "The states at the Fermi level are averaged over about 0.1 eV.", "The formation energy is relative to bcc Ba, rhombohedral Bi, hcp Os and O₂ molecules.", "Our list of phases has no other structure of this formula, so none was compared.", "Without a U, r²SCAN can turn an insulating oxide or halide with moments into a metal.", "The magnetic orders were compared without spin–orbit coupling, which is strong on Os, and can change which is lowest.", "r²SCAN can give a metal moments that are too large, or that the real one lacks, and can choose the wrong order."], "structure": {"cell": {"a": 5.61, "c": 5.55}, "sites": [["Ba", "1a", 0, 0, 0], ["Bi", "1d", "1/3", "2/3", 0.5], ["Os", "1f", "2/3", "1/3", 0.5], ["O", "6l", 0.3955, 0.0475, 0.695]], "relaxed_in": "r²SCAN", "before_relaxation": {"source": "a calculated one from the Alexandria database", "space_group": "P312", "cell": {"a": 5.686, "c": 5.613}, "sites": [["Ba", "1a", 0, 0, 0], ["Bi", "1d", "1/3", "2/3", 0.5], ["Os", "1f", "2/3", "1/3", 0.5], ["O", "6l", 0.3963, 0.0479, 0.6957]]}}, "values": {"formation_energy_eV_per_atom": -1.631, "energy_above_hull_meV_per_atom": 50, "cohesive_energy_eV_per_atom": 4.91, "band_gap_eV": 0.0, "states_at_fermi_level_per_eV_per_atom": 0.47, "unenhanced_sommerfeld_coefficient_mJ_per_K2_per_mol_of_atoms": 1.11, "density_g_per_cm3": 6.94, "volume_Å3_per_atom": 16.81, "magnetic_order": "ferromagnetic", "kind_of_order_is_decided_in_this_method": true, "net_moment_μB_per_formula_unit": 1.0, "formation_energy_with_spin_orbit_eV_per_atom": -1.582, "band_gap_with_spin_orbit_eV": 0.0, "states_at_fermi_level_with_spin_orbit_per_eV_per_atom": 0.43, "dimensions_of_bonding": 3, "is_polar": false, "nearest_neighbours_Å": {"Os–O": 1.9, "Bi–O": 2.26, "Ba–O": 2.7}, "neighbours": {"Ba": "6 O at 2.70 Å [BaO₆ octahedron, angles 85 to 102°]", "Bi": "6 O at 2.26 Å [BiO₆ octahedron, angles 70 to 99°]", "Os": "6 O at 1.90 Å [OsO₆ octahedron, angles 86 to 92°]", "O": "1 Os at 1.90 Å, 1 Bi at 2.26 Å (Os–O–Bi 102°) and 1 Ba at 2.70 Å"}, "shortest_distances_of_other_pairs_Å": {"Bi–Os": 3.24}, "lowest_mixture_of_other_formulas": [{"formula": "Ba2OsO6", "space_group": "P-3m1", "share_of_atoms": 0.5, "formation_energy_eV_per_atom": -2.123, "structure_is_from": "our own calculations"}, {"formula": "Bi2OsO6", "space_group": "Pca2_1", "share_of_atoms": 0.5, "formation_energy_eV_per_atom": -1.238, "structure_is_by_analogy": true}], "energy_above_that_mixture_meV_per_atom": 50}, "notes_on_the_results": {"notes": ["Through its 6 O, Ba shares corners with 6 Bi and 6 Os. Through its 6 O, Bi shares edges with 3 Os, and corners with 6 Ba. Through its 6 O, Os shares edges with 3 Bi, and corners with 6 Ba."]}, "run_times": {"relaxation_and_ground_state": ["The learned potential PET-MAD, first guess at the structure, which DFT may not use (9 atoms): 10 s on 4 vCPUs (Intel Xeon).", "r²SCAN single point, 10 runs: from 15 s (9 atoms, 6×6×6 k-mesh, light settings) to 42 s (9 atoms, 192 k-points, spin-polarised, light settings) on 4 vCPUs (Intel Xeon), summing to 5.4 min.", "r²SCAN single point, 9 runs (spin-polarised): from 17 s (18 atoms, 108 k-points, light settings) to 87 s (18 atoms, 384 k-points) on 16 vCPUs, summing to 5.4 min.", "r²SCAN relaxation, 7 runs (spin-polarised): from 27 s (9 atoms, 7×7×7 k-mesh, 6 steps) to 2.2 min (18 atoms, 144 k-points, 10 steps) on 16 vCPUs (Intel Xeon), summing to 8.0 min.", "r²SCAN single point with band energies, 3 runs (9 atoms, 588 k-points, spin-polarised): from 28 s (bands at 66 k-points) to 95 s (bands at 68 k-points) on 16 vCPUs (Intel Xeon), summing to 3.0 min.", "r²SCAN single point with density of states (9 atoms, 126 k-points, 1,008-point k-mesh for the density of states, spin-polarised): 20 s on 16 vCPUs (AMD EPYC).", "r²SCAN+SOC single point with density of states (9 atoms, 126 k-points, 1,008-point k-mesh for the density of states): 97 s on 16 vCPUs (Intel Xeon).", "Together these used 5.2 vCPU-hours."]}}